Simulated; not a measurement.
{"formula": "Mn2CrTe6", "space_group": "P-31m", "property": "magnetocrystalline anisotropy and orbital moments", "method": {"name": "r²SCAN with spin–orbit coupling, in the projected form, by second variation, summed by tetrahedra", "program": "dft", "known_error": "On 20 ferromagnetic metals in our tests, given their measured structures and orders, it had the measured easy direction for 16 and the anisotropy constant within a factor of two for 10, but another order can reverse its sign. r²SCAN has no unique form for spins that can tilt. On 60 random magnets with small cells, in the DFT code but with smearing, older PAW data and coarser k-meshes, the spin–orbit part in its multicollinear form, which we trust less, differed from the projected form's by a median of 21%, and had the other sign for 6. In the projected form, second variation came within 10% of self-consistent runs for 56 of the 58 of those that had both."}, "notes": ["These values belong to the calculated collinear order, which may well not be the real one, and another order would have others.", "The anisotropy is for 0 K, and includes the dipolar energy. We haven't tested the orbital moments against measurements.", "The remaining notes are on the crystal's structure and ground state.", "r²SCAN+rVV10 can give a metal moments that are too large, or that the real one lacks, and can choose the wrong order."], "caution": "The crystal's structure or ground state is in some doubt; see the notes after the results.", "structure": {"cell": {"a": 6.803, "c": 5.932}, "sites": [["Mn", "2c", "1/3", "2/3", 0], ["Cr", "1a", 0, 0, 0], ["Te", "6k", 0.3347, 0, 0.2484]], "relaxed_in": "r²SCAN+rVV10", "starting_structure": "a calculated one from the Alexandria database"}, "values": {"anisotropy_constant_MJ_per_m3": 0.48, "anisotropy_energy_meV_per_magnetic_atom": 0.24, "easy_axis": "c", "direction_is_clear_of_the_k_point_error": true, "orbital_moments_μB": {"spins along c": {"Mn": 0.065, "Cr": 0.022, "Te": 0.038}, "spins along [1 −1 0]": {"Mn": 0.058, "Cr": 0.004, "Te": 0.032}}}, "ground_state": {"method": "r²SCAN+rVV10", "program": "dft", "energy_above_hull_meV_per_atom": 0, "magnetic_order": "antiferromagnetic", "kind_of_order_is_decided_in_this_method": false}, "notes_on_the_results": {"notes": ["In the calculated order, spins are parallel out to 3.93 Å, and opposed in all of the Cr–Cr pairs at 5.93 Å and in all of the Mn–Mn pairs at 5.93 Å. The real crystal's pattern can be another.", "Spin–orbit coupling is added to the collinear state by second variation. In r²SCAN the spin moments within atomic spheres are Mn ±3.58, Cr ±3.10, Te ±0.17 μB. The magnetic atoms are taken to be those of Mn and Cr.", "The easy axis is c. Spins at right angles to it, along [1 −1 0], cost 0.239 meV per magnetic atom more, so K = 0.48 MJ/m³, to within about 0.18 from the k-points and how they are summed.", "In meV per magnetic atom, the energy along [1 −1 0] less that along c is made of +0.332 from spin–orbit coupling in second variation with smearing, −0.015 from removing the smearing and −0.078 from the dipolar fields between the atoms (without a sample's shape). Half the change in each element's spin–orbit energy is Mn +0.092, Cr +0.008, Te +1.264. That splits what two elements cause together equally between them, and would add up to the first part if second order were exact. Here the shares add up to +1.363, which is far from it, so they are at best a rough guide to which element causes the anisotropy.", "Orbital moments are means over a site's atoms, projected on orthogonalised (Löwdin) atomic orbitals, in second variation, and positive where parallel to the atom's spin.", "The dipolar part is summed over the spin density of the run without spin–orbit coupling. It leaves out each atom's field on itself, taking an atom to be all the points that lie nearest to it. With touching spheres as the atoms, it would be −0.077 meV per magnetic atom, in place of −0.078.", "In its projected form, r²SCAN sees the spin density only along the direction that is being tested, so a tilt of the spins away from that direction has no exchange field.", "By the DFT code's own check, second variation's spin–orbit part may be off even in sign, through terms of higher order in the coupling or too coarse a k-mesh.", "The finest k-mesh has 2,592 points. The directions' energies are summed on it by tetrahedra, which have no smearing but converge more slowly with the k-mesh. The density, the spin and orbital moments and the elements' shares have a Gaussian smearing of 0.1 eV. The PAW data and the cutoff, of 528 eV, are the defaults of the DFT code.", "The remaining notes are on the crystal's structure and ground state.", "The magnetic order is undecided, since the lowest states are too close to rank with confidence."]}, "run_times": {"this_property": ["r²SCAN single point (18 atoms, 96 k-points, spin-polarised): 24 s on 8 vCPUs (Intel Xeon).", "NumPy and SciPy, dipolar sum over the spin density: 8 s on 8 vCPUs (Intel Xeon).", "r²SCAN single point with force-theorem magnetic anisotropy, continued from the converged state, 2 runs (18 atoms, 96 k-points, spin-polarised): 4.1 min (768-point k-mesh for the non-self-consistent bands) and 9.0 min (2,592-point k-mesh for the non-self-consistent bands) on 8 vCPUs (Intel Xeon).", "Together these used 1.8 vCPU-hours."]}}